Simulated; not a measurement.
{"formula": "Sc8MgNi2", "space_group": "C2/m", "property": "magnetic ground state among collinear orders", "method": {"name": "r²SCAN", "program": "dft", "known_error": "On metals with no moment on V to Ni or in an f shell in our tests, it told rightly whether a magnet has a net moment or is an antiferromagnet in 4 of 7, gave moments to 7 of 18 that have no magnetic order, and made weak magnets' moments several times too large. Its competing phases and elements may have used any of our builds. Put on one zero, their energies agreed within 0.13 meV per atom in nine of ten, but about one magnetic run in fifty ended in another state."}, "notes": ["The moments are spins alone, and a site's is that within a sphere whose radius is about 0.4 of its atom's shortest bond.", "A label such as Sc1 counts that element's sites, in the structure's order.", "r²SCAN can give a metal moments that are too large, or that the real one lacks, and can choose the wrong order."], "caution": "Some of these results are doubtful; see the notes after them.", "values": {"magnetic_order": "antiferromagnetic", "kind_of_order_is_decided_in_this_method": true, "net_moment_μB_per_formula_unit": 0.0, "site_moments_μB": {"Sc1": [0.11, -0.11], "Sc2": [0.23, -0.23], "Sc3": [0.06, -0.06], "Sc4": [0.43, -0.43], "Ni": [0.06, -0.06]}, "list_of_orders": [{"order": "the ground state's order (spins opposed in none of the Sc4–Sc4 pairs at 3.24 Å, all of the Sc2–Sc4 pairs at 5.76 Å, none at 5.80 Å and all of the Sc4–Sc4 pairs at 6.04 Å)", "energy_meV_per_magnetic_atom": -5.4}, {"order": "parallel spins", "energy_meV_per_magnetic_atom": 0}, {"order": "spins opposed in none of the Sc4–Sc4 pairs at 3.24 Å and all at 6.04 Å (0.4 μB on only half of the Sc)", "energy_meV_per_magnetic_atom": 3.9}]}, "structure": {"cell": {"a": 16.446, "b": 3.302, "c": 9.096, "beta": 102.35}, "sites": [["Sc", "4i", 0.1572, 0, 0.5162], ["Sc", "4i", 0.1728, 0, 0.8988], ["Sc", "4i", 0.3473, 0, 0.7946], ["Sc", "4i", 0.4776, 0, 0.3191], ["Mg", "2a", 0, 0, 0], ["Ni", "4i", 0.2736, 0, 0.2752]], "relaxed_in": "r²SCAN", "starting_structure": "a calculated one from the Alexandria database"}, "ground_state": {"method": "r²SCAN", "program": "dft", "energy_above_hull_meV_per_atom": 38}, "notes_on_the_results": {"notes": ["By their coarse meshes of k-points, the list's energies can be several meV off.", "Spins are parallel out to 5.70 Å, and opposed in all of the Sc2–Sc4 pairs at 5.73 Å and in none at 5.80 Å.", "This is the lowest state found from 27 collinear starts. The list's distances and energies, per magnetic atom, are from rougher runs with fewer k-points, on the structure relaxed from parallel spins. With the two compared states relaxed and with the full k-points, this state lies 6.9 meV per magnetic atom below parallel spins. The list leaves out further states, from +6.6 up. The atoms that count as magnetic here are half of the Sc."]}}